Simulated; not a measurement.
{"formula": "K4Ag3F10", "space_group": "I4/mmm", "property": "electric field gradients and quadrupole couplings", "method": {"name": "r²SCAN", "program": "dft", "known_error": "In our tests on 74 crystals, none a known magnet or with a U, 83 quadrupole couplings lay typically 10% from the measured ones, but small ones can be far off, and in four salts with nearly degenerate d orbitals Fe's Mössbauer splittings were mostly 1.6 to 3 times too large."}, "notes": ["The gradients are for atoms at rest. Vzz is the tensor's principal value of largest size. A coupling is the size of eQVzz/h, for the isotope's tabulated quadrupole moment Q (Stone, IAEA, INDC(NDS)-0833, 2021). A site's number counts its element's sites in the structure's order.", "The gradients are those of the magnetic state, whose order, uneven filling of the orbitals or slight distortion can give a site a gradient or an asymmetry that the structure's symmetry forbids. Where it makes a site's atoms differ, the largest is given. An NQR line leaves out the hyperfine field of that order, which would split it.", "The remaining notes are on the crystal's structure and ground state.", "Without a U, r²SCAN can turn an insulating oxide or halide with moments into a metal.", "r²SCAN can give a metal moments that are too large, or that the real one lacks, and can choose the wrong order."], "caution": "The crystal's structure or ground state is in some doubt; see the notes after the results.", "values": {"sites": {"K1": {"Vzz_1e21_V_per_m2": -1.75, "asymmetry": 0.0, "Vzz_axis": "along c (towards a neighbouring F)", "isotope": "39K", "quadrupole_coupling_size_MHz": 2.56, "highest_NQR_line_MHz": 1.28}, "K2": {"Vzz_1e21_V_per_m2": 0.11, "asymmetry": 0.0, "Vzz_axis": "along c", "isotope": "39K", "quadrupole_coupling_size_MHz": 0.156, "highest_NQR_line_MHz": 0.078}, "Ag1": {"Vzz_1e21_V_per_m2": 1.92, "asymmetry": 0.0}, "Ag2": {"Vzz_1e21_V_per_m2": null}, "F1": {"Vzz_1e21_V_per_m2": 13.9, "asymmetry": 0.01}, "F2": {"Vzz_1e21_V_per_m2": 15.5, "asymmetry": 0.0}, "F3": {"Vzz_1e21_V_per_m2": 7.81, "asymmetry": 0.0}, "F4": {"Vzz_1e21_V_per_m2": 13.5, "asymmetry": 0.04}}}, "structure": {"cell": {"a": 4.332, "c": 30.178}, "sites": [["K", "4e", 0, 0, 0.2984], ["K", "4e", 0, 0, 0.4305], ["Ag", "2a", 0, 0, 0], ["Ag", "4e", 0, 0, 0.1423], ["F", "4c", 0, 0.5, 0], ["F", "4e", 0, 0, 0.0711], ["F", "4e", 0, 0, 0.214], ["F", "8g", 0, 0.5, 0.1401]], "relaxed_in": "r²SCAN", "starting_structure": "a calculated one from the Alexandria database"}, "ground_state": {"method": "r²SCAN", "program": "dft", "energy_above_hull_meV_per_atom": 13, "magnetic_order": "ferrimagnetic", "kind_of_order_is_decided_in_this_method": false}, "notes_on_the_results": {"notes": ["In 10²¹ V/m², Vzz comes out as +1.42 (asymmetry 0.00) at Ag2. That isn't given as a value, since it changes much with the k-points.", "At Ag1, F1, F2, F3 and F4, a coarser mesh of k-points may change the gradient by up to a quarter, or by 0.04 × 10²¹ V/m² where it is small.", "The remaining notes are on the crystal's structure and ground state.", "The magnetic order is undecided, since the lowest states are too close to rank with confidence."]}, "run_times": {"this_property": ["r²SCAN single point with electric field gradients, 2 runs (17 atoms, spin-polarised): 42 s (324 k-points) and 56 s (675 k-points) on 16 vCPUs (Intel Xeon)."]}}